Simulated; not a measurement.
{"material": "MgS₀.₉₃₇₅Se₀.₀₆₂₅/Si₀.₀₉₃₇₅Ge₀.₉₀₆₂₅ on GaAs(110)", "family": "junctions between semiconductors of different families", "design": {"substrate": "GaAs", "face": "110", "first": "MgS0.9375Se0.0625", "second": "Si0.09375Ge0.90625"}, "junction": "MgS₀.₉₃₇₅Se₀.₀₆₂₅/Si₀.₀₉₃₇₅Ge₀.₉₀₆₂₅ on GaAs(110)", "substrate": "GaAs", "face": "110", "method": "VASP. Each layer is strained to the substrate's lattice and relaxed in r²SCAN+rVV10. Its band edges are HSE06's, plus the shift that spin–orbit coupling gives the valence edge in r²SCAN. A superlattice of the two, relaxed in r²SCAN, lines them up. An alloy's conduction edge is the centre of its lowest unfolded valley. Its valence edge comes from the centre of its cell's three top levels, split again by the standard three-band formula, with its parents' calculated splitting under this strain and the cell's own strength of spin–orbit coupling.", "check_against_measurements": {"summary": "Against 14 measured junctions between families, the barrier for holes missed by 0.38 eV on average and by up to 0.75. Ten have germanium or its tin alloy as one side, six of them from one laboratory, and all ten steps came out too large in size. Only two join a III–V to a II–VI, and both came out about 0.2 eV too small. The other two, with silicon and copper chloride, came out 0.6 eV too small, and silicon-rich layers were left out of these rules after that was seen. Ten were measured on (001), where the offset depends on the interface's make-up, and all were calculated on (110). Barriers for electrons missed by 0.34 on average, their changes were no better than predicting none, and the gaps weren't scored.", "properties": {"barrier for holes": {"bar": "missed, with values 0.38 eV off on average against a bar of 0.34, though its error in a change is 0.17 where predicting no change has 0.49", "least_change_taken_as_resolved": "0.65 eV"}}, "failed": {"barrier for electrons": "an error in a change of 0.34 eV, against a bar of 0.17 and 0.33 for predicting no change"}}, "limits": "The atoms are at rest and the interfaces abrupt. Each layer is taken as coherent and uniform, whether or not it could be grown so. This method's gaps are mostly too small, by up to about 0.3 eV in cubic III–V compounds, 0.5 in cubic II–VI ones and 0.9 in ZnO, so it can close a narrow gap that is really open. Real interfaces between families mix and dope each other, which is left out. Against the centre of the top levels in cells of 256 atoms, in r²SCAN without spin–orbit coupling, an alloy's valence edge was mostly within 0.04 eV, but up to 0.12 too low in alloys of very unlike anions, whose highest, partly localised level lay up to 0.18 above it. The small cell also mixes the valleys, so the conduction edge can lie 0.3 eV above the cell's lowest level, and is then uncertain by about 0.1.", "definition": "A barrier is the step in energy that a carrier meets in passing from the first layer into the second, as the mean of the superlattice's two interfaces. For electrons it is the second layer's conduction edge less the first's, and for holes the first layer's valence edge less the second's.", "barriers_eV": {"HSE06": {"electrons": -0.44, "holes": -3.131}, "HSE06 with spin–orbit coupling": {"electrons": -0.44, "holes": -3.155}}, "alignment_as_calculated": "of type I, with both carriers in the second layer, though its smaller barrier is near enough to zero for the method's error to change the type", "first_layer": {"material": "MgS0.9375Se0.0625", "cell": "one special quasirandom structure of 32 atoms", "unstrained_a_by_Vegards_law_A": 5.665, "mean_strain_in_plane_percent": -0.25, "strain_along_growth_axis_percent": 0.27, "mean_tensile_stress_in_plane_GPa": -0.2, "mean_bond_lengths_A": {"Mg–S": 2.446, "Mg–Se": 2.533}, "band_gap_eV": {"HSE06": 4.392, "HSE06 with spin–orbit coupling": 4.34}, "HSE06_valleys_above_conduction_edge_eV": {"Γ": [0.0], "X": [0.32, 0.32, 0.31], "Δ": [0.52, 0.52, 0.51], "L": [1.73, 1.72, 1.7, 1.7]}, "splitting_of_top_two_valence_bands_from_its_parents_under_this_strain_eV": 0.018, "small_cells_own_highest_level_above_the_valence_edge_eV": 0.011, "structure_before_relaxing": {"cell_A": [[7.992, 0.0, 0.0], [0.0, 11.302, 0.0], [0.0, 0.0, 8.023]], "symbols": ["Mg", "S", "Mg", "S", "Mg", "S", "Mg", "S", "Mg", "S", "Mg", "S", "Mg", "S", "Mg", "S", "Mg", "S", "Mg", "S", "Mg", "S", "Mg", "S", "Mg", "S", "Mg", "S", "Mg", "S", "Mg", "Se"], "positions_A": [[0.0, 0.0, 1.003], [0.0, 1.413, 3.009], [1.998, 2.826, 3.009], [1.998, 4.238, 1.003], [0.0, 0.0, 5.015], [0.0, 1.413, 7.02], [1.998, 2.826, 7.02], [1.998, 4.238, 5.015], [0.0, 5.651, 1.003], [0.0, 7.064, 3.009], [1.998, 8.476, 3.009], [1.998, 9.889, 1.003], [0.0, 5.651, 5.015], [0.0, 7.064, 7.02], [1.998, 8.476, 7.02], [1.998, 9.889, 5.015], [3.996, 0.0, 1.003], [3.996, 1.413, 3.009], [5.994, 2.826, 3.009], [5.994, 4.238, 1.003], [3.996, 0.0, 5.015], [3.996, 1.413, 7.02], [5.994, 2.826, 7.02], [5.994, 4.238, 5.015], [3.996, 5.651, 1.003], [3.996, 7.064, 3.009], [5.994, 8.476, 3.009], [5.994, 9.889, 1.003], [3.996, 5.651, 5.015], [3.996, 7.064, 7.02], [5.994, 8.476, 7.02], [5.994, 9.889, 5.015]]}, "structure_after_relaxing": {"cell_A": [[7.992, 0.0, 0.0], [0.0, 11.302, 0.0], [0.0, 0.0, 8.033]], "symbols": ["Mg", "S", "Mg", "S", "Mg", "S", "Mg", "S", "Mg", "S", "Mg", "S", "Mg", "S", "Mg", "S", "Mg", "S", "Mg", "S", "Mg", "S", "Mg", "S", "Mg", "S", "Mg", "S", "Mg", "S", "Mg", "Se"], "positions_A": [[0.001, 0.023, 1.004], [0.013, 1.415, 3.022], [1.998, 2.842, 3.022], [1.998, 4.224, 1.013], [0.06, 0.034, 5.045], [0.006, 1.443, 7.039], [1.998, 2.856, 7.029], [1.997, 4.255, 5.018], [0.001, 5.619, 1.006], [0.015, 7.057, 2.981], [1.998, 8.502, 2.988], [1.998, 9.908, 0.991], [0.0, 5.675, 4.998], [0.013, 7.026, 7.043], [1.998, 8.457, 7.051], [1.999, 9.86, 5.033], [3.996, 0.024, 1.003], [3.983, 1.415, 3.021], [5.994, 2.808, 3.031], [5.993, 4.212, 1.013], [3.939, 0.034, 5.044], [3.99, 1.443, 7.038], [5.994, 2.852, 7.005], [5.993, 4.258, 5.005], [3.994, 5.619, 1.005], [3.98, 7.058, 2.98], [5.994, 8.437, 2.934], [5.994, 9.907, 0.995], [3.994, 5.676, 4.997], [3.983, 7.026, 7.043], [5.994, 8.403, 7.108], [5.995, 9.861, 5.031]]}}, "second_layer": {"material": "Si0.09375Ge0.90625", "cell": "one special quasirandom structure of 32 atoms", "unstrained_a_by_Vegards_law_A": 5.63, "mean_strain_in_plane_percent": 0.37, "strain_along_growth_axis_percent": -0.21, "mean_tensile_stress_in_plane_GPa": 0.7, "mean_bond_lengths_A": {"Ge–Ge": 2.449, "Si–Ge": 2.413, "Si–Si": 2.371}, "band_gap_eV": {"HSE06": 0.821, "HSE06 with spin–orbit coupling": 0.745}, "HSE06_valleys_above_conduction_edge_eV": {"L": [0.02, 0.0, 0.06, 0.07], "Δ": [0.19, 0.19, 0.2], "Γ": [0.26], "X": [0.32, 0.34, 0.31]}, "splitting_of_top_two_valence_bands_from_its_parents_under_this_strain_eV": 0.031, "small_cells_own_highest_level_above_the_valence_edge_eV": 0.005, "structure_before_relaxing": {"cell_A": [[7.992, 0.0, 0.0], [0.0, 11.302, 0.0], [0.0, 0.0, 7.944]], "symbols": ["Si", "Si", "Ge", "Ge", "Ge", "Ge", "Si", "Ge", "Ge", "Ge", "Ge", "Ge", "Ge", "Ge", "Ge", "Ge", "Ge", "Ge", "Ge", "Ge", "Ge", "Ge", "Ge", "Ge", "Ge", "Ge", "Ge", "Ge", "Ge", "Ge", "Ge", "Ge"], "positions_A": [[0.0, 0.0, 0.993], [0.0, 1.413, 2.979], [1.998, 2.826, 2.979], [1.998, 4.238, 0.993], [0.0, 0.0, 4.965], [0.0, 1.413, 6.951], [1.998, 2.826, 6.951], [1.998, 4.238, 4.965], [0.0, 5.651, 0.993], [0.0, 7.064, 2.979], [1.998, 8.476, 2.979], [1.998, 9.889, 0.993], [0.0, 5.651, 4.965], [0.0, 7.064, 6.951], [1.998, 8.476, 6.951], [1.998, 9.889, 4.965], [3.996, 0.0, 0.993], [3.996, 1.413, 2.979], [5.994, 2.826, 2.979], [5.994, 4.238, 0.993], [3.996, 0.0, 4.965], [3.996, 1.413, 6.951], [5.994, 2.826, 6.951], [5.994, 4.238, 4.965], [3.996, 5.651, 0.993], [3.996, 7.064, 2.979], [5.994, 8.476, 2.979], [5.994, 9.889, 0.993], [3.996, 5.651, 4.965], [3.996, 7.064, 6.951], [5.994, 8.476, 6.951], [5.994, 9.889, 4.965]]}, "structure_after_relaxing": {"cell_A": [[7.992, 0.0, 0.0], [0.0, 11.302, 0.0], [0.0, 0.0, 7.946]], "symbols": ["Si", "Si", "Ge", "Ge", "Ge", "Ge", "Si", "Ge", "Ge", "Ge", "Ge", "Ge", "Ge", "Ge", "Ge", "Ge", "Ge", "Ge", "Ge", "Ge", "Ge", "Ge", "Ge", "Ge", "Ge", "Ge", "Ge", "Ge", "Ge", "Ge", "Ge", "Ge"], "positions_A": [[0.004, 0.027, 1.015], [0.001, 1.393, 2.953], [1.967, 2.794, 2.975], [1.994, 4.21, 0.97], [0.004, 0.028, 4.943], [0.028, 1.415, 6.98], [1.993, 2.817, 6.956], [1.99, 4.204, 4.989], [0.005, 5.641, 0.989], [0.005, 7.059, 2.98], [1.994, 8.481, 2.976], [1.966, 9.921, 0.998], [0.005, 5.641, 4.97], [-0.0, 7.066, 6.952], [1.989, 8.488, 6.957], [1.992, 9.898, 4.962], [3.991, 0.004, 0.989], [3.995, 1.415, 2.979], [6.026, 2.794, 2.974], [5.998, 4.234, 0.996], [3.991, 0.004, 4.97], [3.968, 1.438, 6.953], [5.999, 2.816, 6.956], [6.003, 4.227, 4.961], [3.991, 5.636, 0.993], [3.991, 7.065, 2.976], [5.998, 8.481, 2.976], [6.025, 9.928, 0.994], [3.992, 5.635, 4.966], [3.996, 7.073, 6.956], [6.002, 8.489, 6.957], [5.999, 9.905, 4.966]]}}, "superlattice_before_relaxing": {"cell_A": [[7.992, 0.0, 0.0], [0.0, 11.302, 0.0], [0.0, 0.0, 31.958]], "symbols": ["Mg", "S", "Mg", "S", "Mg", "S", "Mg", "S", "Mg", "S", "Mg", "S", "Mg", "S", "Mg", "S", "Mg", "S", "Mg", "S", "Mg", "S", "Mg", "S", "Mg", "S", "Mg", "S", "Mg", "S", "Mg", "Se", "Mg", "S", "Mg", "S", "Mg", "S", "Mg", "S", "Mg", "S", "Mg", "S", "Mg", "S", "Mg", "S", "Mg", "S", "Mg", "S", "Mg", "S", "Mg", "S", "Mg", "S", "Mg", "S", "Mg", "S", "Mg", "Se", "Si", "Si", "Ge", "Ge", "Ge", "Ge", "Si", "Ge", "Ge", "Ge", "Ge", "Ge", "Ge", "Ge", "Ge", "Ge", "Ge", "Ge", "Ge", "Ge", "Ge", "Ge", "Ge", "Ge", "Ge", "Ge", "Ge", "Ge", "Ge", "Ge", "Ge", "Ge", "Si", "Si", "Ge", "Ge", "Ge", "Ge", "Si", "Ge", "Ge", "Ge", "Ge", "Ge", "Ge", "Ge", "Ge", "Ge", "Ge", "Ge", "Ge", "Ge", "Ge", "Ge", "Ge", "Ge", "Ge", "Ge", "Ge", "Ge", "Ge", "Ge", "Ge", "Ge"], "positions_A": [[0.001, 0.023, 1.004], [0.013, 1.415, 3.022], [1.998, 2.842, 3.022], [1.998, 4.224, 1.013], [0.06, 0.034, 5.045], [0.006, 1.443, 7.039], [1.998, 2.856, 7.029], [1.997, 4.255, 5.018], [0.001, 5.619, 1.006], [0.015, 7.057, 2.981], [1.998, 8.502, 2.988], [1.998, 9.908, 0.991], [0.0, 5.675, 4.998], [0.013, 7.026, 7.043], [1.998, 8.457, 7.051], [1.999, 9.86, 5.033], [3.996, 0.024, 1.003], [3.983, 1.415, 3.021], [5.994, 2.808, 3.031], [5.993, 4.212, 1.013], [3.939, 0.034, 5.044], [3.99, 1.443, 7.038], [5.994, 2.852, 7.005], [5.993, 4.258, 5.005], [3.994, 5.619, 1.005], [3.98, 7.058, 2.98], [5.994, 8.437, 2.934], [5.994, 9.907, 0.995], [3.994, 5.676, 4.997], [3.983, 7.026, 7.043], [5.994, 8.403, 7.108], [5.995, 9.861, 5.031], [0.001, 0.023, 9.037], [0.013, 1.415, 11.055], [1.998, 2.842, 11.055], [1.998, 4.224, 9.047], [0.06, 0.034, 13.079], [0.006, 1.443, 15.073], [1.998, 2.856, 15.063], [1.997, 4.255, 13.051], [0.001, 5.619, 9.04], [0.015, 7.057, 11.015], [1.998, 8.502, 11.021], [1.998, 9.908, 9.024], [0.0, 5.675, 13.031], [0.013, 7.026, 15.077], [1.998, 8.457, 15.084], [1.999, 9.86, 13.066], [3.996, 0.024, 9.036], [3.983, 1.415, 11.055], [5.994, 2.808, 11.064], [5.993, 4.212, 9.047], [3.939, 0.034, 13.078], [3.99, 1.443, 15.072], [5.994, 2.852, 15.039], [5.993, 4.258, 13.038], [3.994, 5.619, 9.039], [3.98, 7.058, 11.014], [5.994, 8.437, 10.967], [5.994, 9.907, 9.028], [3.994, 5.676, 13.03], [3.983, 7.026, 15.076], [5.994, 8.403, 15.141], [5.995, 9.861, 13.065], [0.004, 0.027, 17.082], [0.001, 1.393, 19.02], [1.967, 2.794, 19.042], [1.994, 4.21, 17.036], [0.004, 0.028, 21.01], [0.028, 1.415, 23.047], [1.993, 2.817, 23.023], [1.99, 4.204, 21.056], [0.005, 5.641, 17.056], [0.005, 7.059, 19.046], [1.994, 8.481, 19.042], [1.966, 9.921, 17.065], [0.005, 5.641, 21.037], [7.991, 7.066, 23.019], [1.989, 8.488, 23.024], [1.992, 9.898, 21.029], [3.991, 0.004, 17.056], [3.995, 1.415, 19.046], [6.026, 2.794, 19.041], [5.998, 4.234, 17.063], [3.991, 0.004, 21.037], [3.968, 1.438, 23.02], [5.999, 2.816, 23.023], [6.003, 4.227, 21.028], [3.991, 5.636, 17.06], [3.991, 7.065, 19.043], [5.998, 8.481, 19.042], [6.025, 9.928, 17.061], [3.992, 5.635, 21.033], [3.996, 7.073, 23.023], [6.002, 8.489, 23.024], [5.999, 9.905, 21.033], [0.004, 0.027, 25.028], [0.001, 1.393, 26.966], [1.967, 2.794, 26.987], [1.994, 4.21, 24.982], [0.004, 0.028, 28.955], [0.028, 1.415, 30.992], [1.993, 2.817, 30.968], [1.99, 4.204, 29.001], [0.005, 5.641, 25.001], [0.005, 7.059, 26.992], [1.994, 8.481, 26.988], [1.966, 9.921, 25.011], [0.005, 5.641, 28.982], [7.991, 7.066, 30.965], [1.989, 8.488, 30.97], [1.992, 9.898, 28.975], [3.991, 0.004, 25.002], [3.995, 1.415, 26.991], [6.026, 2.794, 26.987], [5.998, 4.234, 25.009], [3.991, 0.004, 28.982], [3.968, 1.438, 30.965], [5.999, 2.816, 30.968], [6.003, 4.227, 28.974], [3.991, 5.636, 25.005], [3.991, 7.065, 26.988], [5.998, 8.481, 26.988], [6.025, 9.928, 25.006], [3.992, 5.635, 28.979], [3.996, 7.073, 30.969], [6.002, 8.489, 30.97], [5.999, 9.905, 28.979]]}, "superlattice_after_relaxing": {"cell_A": [[7.992, 0.0, 0.0], [0.0, 11.302, 0.0], [0.0, 0.0, 31.958]], "symbols": ["Mg", "S", "Mg", "S", "Mg", "S", "Mg", "S", "Mg", "S", "Mg", "S", "Mg", "S", "Mg", "S", "Mg", "S", "Mg", "S", "Mg", "S", "Mg", "S", "Mg", "S", "Mg", "S", "Mg", "S", "Mg", "Se", "Mg", "S", "Mg", "S", "Mg", "S", "Mg", "S", "Mg", "S", "Mg", "S", "Mg", "S", "Mg", "S", "Mg", "S", "Mg", "S", "Mg", "S", "Mg", "S", "Mg", "S", "Mg", "S", "Mg", "S", "Mg", "Se", "Si", "Si", "Ge", "Ge", "Ge", "Ge", "Si", "Ge", "Ge", "Ge", "Ge", "Ge", "Ge", "Ge", "Ge", "Ge", "Ge", "Ge", "Ge", "Ge", "Ge", "Ge", "Ge", "Ge", "Ge", "Ge", "Ge", "Ge", "Ge", "Ge", "Ge", "Ge", "Si", "Si", "Ge", "Ge", "Ge", "Ge", "Si", "Ge", "Ge", "Ge", "Ge", "Ge", "Ge", "Ge", "Ge", "Ge", "Ge", "Ge", "Ge", "Ge", "Ge", "Ge", "Ge", "Ge", "Ge", "Ge", "Ge", "Ge", "Ge", "Ge", "Ge", "Ge"], "positions_A": [[0.008, -0.151, 1.04], [0.01, 1.2, 3.08], [1.997, 2.585, 2.984], [1.996, 4.029, 0.94], [0.058, -0.2, 5.067], [0.009, 1.178, 7.075], [1.997, 2.59, 7.01], [1.997, 3.984, 4.995], [-0.01, 5.478, 1.042], [0.017, 6.793, 3.088], [1.998, 8.213, 3.015], [1.999, 9.699, 1.039], [-0.001, 5.39, 5.072], [0.013, 6.796, 7.063], [1.997, 8.226, 7.019], [1.997, 9.632, 5.015], [3.987, -0.151, 1.058], [3.985, 1.203, 3.091], [5.994, 2.572, 3.028], [5.993, 4.043, 1.038], [3.937, -0.204, 5.068], [3.987, 1.181, 7.066], [5.994, 2.573, 7.02], [5.994, 3.986, 5.026], [4.004, 5.482, 1.032], [3.978, 6.791, 3.084], [5.993, 8.149, 2.913], [5.992, 9.717, 1.004], [3.996, 5.39, 5.071], [3.983, 6.795, 7.065], [5.994, 8.176, 7.06], [5.994, 9.629, 4.981], [0.003, -0.248, 9.066], [0.009, 1.176, 11.069], [1.998, 2.586, 10.991], [1.997, 3.984, 9.004], [0.058, -0.212, 13.088], [0.007, 1.233, 15.137], [2.01, 2.694, 15.029], [1.997, 3.999, 12.971], [0.007, 5.382, 9.047], [0.013, 6.791, 11.038], [1.998, 8.218, 10.991], [1.997, 9.641, 9.01], [0.0, 5.394, 13.049], [0.017, 6.86, 15.044], [1.991, 8.335, 15.021], [1.998, 9.65, 12.96], [3.994, -0.252, 9.046], [3.988, 1.181, 11.03], [5.995, 2.572, 10.997], [5.995, 3.986, 9.012], [3.938, -0.204, 13.04], [3.986, 1.244, 15.036], [5.98, 2.674, 15.007], [5.995, 4.001, 12.964], [3.989, 5.381, 9.052], [3.982, 6.789, 11.046], [5.994, 8.165, 10.936], [5.995, 9.643, 9.004], [3.996, 5.398, 13.064], [3.981, 6.873, 15.066], [6.003, 8.271, 15.11], [5.993, 9.643, 12.978], [0.003, 0.164, 17.153], [0.001, 1.667, 18.997], [1.963, 3.067, 19.075], [1.995, 4.355, 17.006], [0.006, 0.286, 20.986], [0.03, 1.681, 23.024], [1.993, 3.084, 23.05], [1.991, 4.464, 21.085], [0.001, 5.747, 17.174], [0.0, 7.354, 19.032], [1.992, 8.771, 19.045], [1.939, 10.056, 16.971], [0.006, 5.9, 21.014], [7.992, 7.329, 23.001], [1.989, 8.75, 23.042], [1.993, 10.158, 21.046], [3.996, 0.087, 17.158], [3.998, 1.695, 19.017], [6.031, 3.071, 19.051], [5.997, 4.354, 16.974], [3.991, 0.266, 21.014], [3.966, 1.705, 23.002], [5.999, 3.082, 23.04], [6.001, 4.488, 21.043], [3.996, 5.742, 17.189], [3.997, 7.366, 19.027], [6.0, 8.78, 19.073], [6.056, 10.055, 16.994], [3.991, 5.898, 21.009], [3.996, 7.335, 23.005], [6.003, 8.75, 23.051], [6.0, 10.171, 21.07], [0.005, 0.294, 25.004], [0.002, 1.655, 26.936], [1.966, 3.054, 27.016], [1.993, 4.474, 25.009], [0.006, 0.312, 28.923], [0.047, 1.555, 31.027], [1.997, 2.949, 30.898], [1.991, 4.479, 29.031], [0.005, 5.905, 24.986], [0.003, 7.319, 26.978], [1.993, 8.74, 27.012], [1.965, 10.186, 25.03], [0.009, 5.921, 28.976], [7.986, 7.188, 31.059], [1.994, 8.577, 30.862], [1.992, 10.182, 28.998], [3.992, 0.267, 24.984], [3.994, 1.675, 26.974], [6.026, 3.053, 27.014], [5.998, 4.497, 25.03], [3.989, 0.29, 28.977], [3.947, 1.56, 31.058], [5.992, 2.909, 30.866], [6.0, 4.513, 29.001], [3.991, 5.899, 24.987], [3.992, 7.327, 26.965], [5.998, 8.742, 27.013], [6.028, 10.193, 25.028], [3.986, 5.913, 28.956], [4.001, 7.187, 31.04], [5.997, 8.588, 30.844], [5.999, 10.198, 28.994]]}, "run_times": ["r²SCAN+rVV10 relaxation of a strained layer in VASP, 2 runs (32 atoms): 2,188 to 6,221 s each on 16 vCPUs (AMD EPYC, Intel Xeon).", "r²SCAN and HSE06 levels of a strained layer in VASP, 2 runs (32 atoms): 1,231 to 3,160 s each on 16 vCPUs (Intel Xeon).", "r²SCAN levels of a strained layer, without and with spin–orbit coupling, in VASP, 2 runs (32 atoms): 471 to 796 s each on 16 vCPUs (Intel Xeon).", "r²SCAN relaxation of the superlattice in VASP (128 atoms): 4,267 s on 60 vCPUs (AMD EPYC)."]}